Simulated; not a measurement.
{"material": "amorphous Ti₀.₉Dy₀.₁O₁.₉₅ on GaN", "family": "amorphous insulators on GaN and silicon carbide", "design": {"channel": "GaN", "host": "Ti", "guest": "Dy", "share": 0.1, "nitrogen": 0}, "what": "one periodic stack of amorphous Ti₀.₉Dy₀.₁O₁.₉₅ and GaN(0001), with two interfaces", "formula": "Dy4Ga120Ti33H18N120O81", "method": "Quenched from the melt with the learned potential PET-MAD, and partly relaxed in r²SCAN (our DFT code) with the channel's inner planes held. The barriers use this stack's line-up, HSE06 edges for the channel, and dielectric-dependent PBE0 edges for the vibrating glass. The channel is two mirrored halves, whose backs are capped with hydrogen and face each other across a gap.", "check_against_measurements": {"summary": "Barriers for holes were compared with 18 photoemission values from three groups, mostly of simple oxides on GaN. A change of insulator within one group's values was 0.63 eV off, against 1.03 eV for predicting no change, but among the metal oxides alone it was hardly better than predicting no change. Barriers for electrons failed the same check (1.6 eV off, no better than no change), and oxynitrides, the interface's own dipole and the other properties are unchecked.", "properties": {"barrier for holes": {"bar": "missed, with an error in a change of 0.63 eV, where 0.5 was allowed and predicting no change gives 1.03", "least_change_taken_as_resolved": "0.65 eV"}}, "failed": {"barrier for electrons": "an error in a change of 1.63 eV, against a bar of 0.50 and 1.60 for predicting no change"}}, "known_limit": "Against 12 measured cases on GaN and SiC, ten of this method's conduction edges were within about 0.8 eV, as often high as low. MgO's was about 3 eV too low, and that of an oxide of Al and Ti 1.5 eV too high. So a change in the barrier for electrons between insulators was no better than predicting none. Where our DFT code holds a lanthanide's 4f shell in the core, it uses pslibrary's PAW files with an added f projector. That projector was set by agreement with VASP, so a repeat in VASP isn't wholly independent.", "caveats": ["The learned potential treated Dy as Y. DFT has Dy with its 4f shell in the core, so the edges leave out any 4f levels.", "By our own rule, a cell is partly crystallised if its cations' strongest Bragg peak is over half a perfect crystal's. Glassy ones have 0.15 to 0.4 of it, and some lie between.", "The hybrid's gaps of these glasses can miss those of real films by about 2 eV either way. Silica's is 9.9 eV against a measured 8.9 (Afanas'ev and Stesmans, 2000), and MgO's barriers on GaN are 2.3 eV for holes and 0.1 for electrons, against a measured 1.2 and 2.8 (Supardan and colleagues, 2019)."], "against_photoemission": "This very pair wasn't compared. In the check's TiO₂ on GaN, the insulator's conduction edge over the channel's valence edge is 0.53 eV above one group's measured value, and the barrier for holes is 0.34 eV above one group's measured value. This design may miss by another amount.", "quench_ps": 13.8, "partly_crystallised": false, "strongest_bragg_peak_of_the_cations": 0.288, "barriers_ev": {"electrons": 0.864, "holes": 0.54}, "r2scan_gap_at_one_k_point_ev": 2.418, "largest_force_left_ev_angstrom": 0.113, "structure_from_learned_potential": {"lattice_angstrom": [[9.567, 5.524, 0.0], [-9.567, 5.524, 0.0], [0.0, 0.0, 45.653]], "sites_fractional": [["Ga", 0.989, 0.4937, 0.6167], ["Ga", 0.1605, 0.8351, 0.6127], ["Ga", 0.9988, 0.0022, 0.6115], ["Ga", 0.1633, 0.3348, 0.6153], ["Ga", 0.3259, 0.662, 0.615], ["Ga", 0.3296, 0.1679, 0.6131], ["Ga", 0.4991, 0.5009, 0.6158], ["Ga", 0.6654, 0.8355, 0.6142], ["Ga", 0.494, 0.9964, 0.614], ["Ga", 0.6587, 0.3315, 0.6145], ["Ga", 0.8293, 0.6687, 0.6141], ["Ga", 0.8288, 0.1647, 0.6132], ["N", 0.1576, 0.6626, 0.6015], ["N", 0.3292, 0.0014, 0.5998], ["N", 0.1657, 0.1712, 0.5995], ["N", 0.3319, 0.4996, 0.6015], ["N", 0.4944, 0.8286, 0.6005], ["N", 0.4966, 0.3352, 0.6001], ["N", 0.6618, 0.6665, 0.6006], ["N", 0.8312, 0.0004, 0.5993], ["N", 0.6599, 0.1649, 0.6004], ["N", 0.8266, 0.4994, 0.6011], ["N", 0.9956, 0.8335, 0.5989], ["N", 0.997, 0.333, 0.6007], ["Ga", 0.1652, 0.6654, 0.5582], ["Ga", 0.3331, 0.0005, 0.5573], ["Ga", 0.167, 0.168, 0.5572], ["Ga", 0.3336, 0.4999, 0.5583], ["Ga", 0.4992, 0.8323, 0.5579], ["Ga", 0.5001, 0.3342, 0.5576], ["Ga", 0.6659, 0.6664, 0.5579], ["Ga", 0.8328, 0.9999, 0.5571], ["Ga", 0.6656, 0.1665, 0.5577], ["Ga", 0.8329, 0.5, 0.5582], ["Ga", 0.9993, 0.833, 0.5569], ["Ga", 0.0001, 0.3337, 0.558], ["N", 0.0, 0.5, 0.5437], ["N", 0.1667, 0.8333, 0.5437], ["N", 0.0, 0.0, 0.5437], ["N", 0.1667, 0.3333, 0.5437], ["N", 0.3333, 0.6667, 0.5437], ["N", 0.3333, 0.1667, 0.5437], ["N", 0.5, 0.5, 0.5437], ["N", 0.6667, 0.8333, 0.5437], ["N", 0.5, 0.0, 0.5437], ["N", 0.6667, 0.3333, 0.5437], ["N", 0.8333, 0.6667, 0.5437], ["N", 0.8333, 0.1667, 0.5437], ["Ga", 0.0, 0.5, 0.5008], ["Ga", 0.1667, 0.8333, 0.5008], ["Ga", 0.0, 0.0, 0.5008], ["Ga", 0.1667, 0.3333, 0.5008], ["Ga", 0.3333, 0.6667, 0.5008], ["Ga", 0.3333, 0.1667, 0.5008], ["Ga", 0.5, 0.5, 0.5008], ["Ga", 0.6667, 0.8333, 0.5008], ["Ga", 0.5, 0.0, 0.5008], ["Ga", 0.6667, 0.3333, 0.5008], ["Ga", 0.8333, 0.6667, 0.5008], ["Ga", 0.8333, 0.1667, 0.5008], ["N", 0.1667, 0.6667, 0.4868], ["N", 0.3333, 1.0, 0.4868], ["N", 0.1667, 0.1667, 0.4868], ["N", 0.3333, 0.5, 0.4868], ["N", 0.5, 0.8333, 0.4868], ["N", 0.5, 0.3333, 0.4868], ["N", 0.6667, 0.6667, 0.4868], ["N", 0.8333, 1.0, 0.4868], ["N", 0.6667, 0.1667, 0.4868], ["N", 0.8333, 0.5, 0.4868], ["N", 0.0, 0.8333, 0.4868], ["N", 1.0, 0.3333, 0.4868], ["Ga", 0.1667, 0.6667, 0.4439], ["Ga", 0.3333, 1.0, 0.4439], ["Ga", 0.1667, 0.1667, 0.4439], ["Ga", 0.3333, 0.5, 0.4439], ["Ga", 0.5, 0.8333, 0.4439], ["Ga", 0.5, 0.3333, 0.4439], ["Ga", 0.6667, 0.6667, 0.4439], ["Ga", 0.8333, 1.0, 0.4439], ["Ga", 0.6667, 0.1667, 0.4439], ["Ga", 0.8333, 0.5, 0.4439], ["Ga", 0.0, 0.8333, 0.4439], ["Ga", 1.0, 0.3333, 0.4439], ["N", 0.0, 0.5, 0.4299], ["N", 0.1667, 0.8333, 0.4299], ["N", 0.0, 0.0, 0.4299], ["N", 0.1667, 0.3333, 0.4299], ["N", 0.3333, 0.6667, 0.4299], ["N", 0.3333, 0.1667, 0.4299], ["N", 0.5, 0.5, 0.4299], ["N", 0.6667, 0.8333, 0.4299], ["N", 0.5, 0.0, 0.4299], ["N", 0.6667, 0.3333, 0.4299], ["N", 0.8333, 0.6667, 0.4299], ["N", 0.8333, 0.1667, 0.4299], ["Ga", 0.0, 0.5, 0.387], ["Ga", 0.1667, 0.8333, 0.387], ["Ga", 0.0, 0.0, 0.387], ["Ga", 0.1667, 0.3333, 0.387], ["Ga", 0.3333, 0.6667, 0.387], ["Ga", 0.3333, 0.1667, 0.387], ["Ga", 0.5, 0.5, 0.387], ["Ga", 0.6667, 0.8333, 0.387], ["Ga", 0.5, 0.0, 0.387], ["Ga", 0.6667, 0.3333, 0.387], ["Ga", 0.8333, 0.6667, 0.387], ["Ga", 0.8333, 0.1667, 0.387], ["N", 0.1667, 0.6667, 0.373], ["N", 0.3333, 1.0, 0.373], ["N", 0.1667, 0.1667, 0.373], ["N", 0.3333, 0.5, 0.373], ["N", 0.5, 0.8333, 0.373], ["N", 0.5, 0.3333, 0.373], ["N", 0.6667, 0.6667, 0.373], ["N", 0.8333, 1.0, 0.373], ["N", 0.6667, 0.1667, 0.373], ["N", 0.8333, 0.5, 0.373], ["N", 0.0, 0.8333, 0.373], ["N", 1.0, 0.3333, 0.373], ["H", 0.3333, 1.0, 0.3507], ["H", 0.1667, 0.1667, 0.3507], ["H", 0.3333, 0.5, 0.3507], ["H", 0.5, 0.8333, 0.3507], ["H", 0.6667, 0.6667, 0.3507], ["H", 0.6667, 0.1667, 0.3507], ["H", 0.8333, 0.5, 0.3507], ["H", 0.0, 0.8333, 0.3507], ["H", 1.0, 0.3333, 0.3507], ["Ga", 0.0003, 0.4998, 0.9981], ["Ga", 0.173, 0.8336, 0.0001], ["Ga", 0.9985, 0.9939, 0.002], ["Ga", 0.1677, 0.3387, 0.9999], ["Ga", 0.3336, 0.6689, 0.9985], ["Ga", 0.3306, 0.1669, 0.0015], ["Ga", 0.4991, 0.5036, 0.0013], ["Ga", 0.6684, 0.8352, 0.0017], ["Ga", 0.5053, 0.0045, 0.0016], ["Ga", 0.6683, 0.3374, 0.9999], ["Ga", 0.837, 0.6682, 0.0019], ["Ga", 0.8385, 0.1684, 0.0002], ["N", 0.1666, 0.6638, 0.0138], ["N", 0.3374, 0.0043, 0.0146], ["N", 0.1641, 0.1679, 0.0139], ["N", 0.3338, 0.5039, 0.0143], ["N", 0.4996, 0.8338, 0.0143], ["N", 0.5004, 0.3356, 0.0141], ["N", 0.668, 0.6673, 0.0146], ["N", 0.8343, 0.0004, 0.0153], ["N", 0.6718, 0.1726, 0.0137], ["N", 0.8347, 0.4998, 0.014], ["N", 0.0067, 0.8319, 0.0152], ["N", 0.0002, 0.3357, 0.0142], ["Ga", 0.1665, 0.6657, 0.0563], ["Ga", 0.3336, 0.0003, 0.0572], ["Ga", 0.1662, 0.1673, 0.0569], ["Ga", 0.333, 0.5008, 0.0568], ["Ga", 0.4992, 0.8326, 0.0569], ["Ga", 0.5005, 0.3338, 0.0569], ["Ga", 0.6668, 0.6667, 0.0573], ["Ga", 0.8334, 0.0004, 0.0574], ["Ga", 0.6679, 0.1679, 0.0567], ["Ga", 0.8341, 0.4996, 0.0567], ["Ga", 0.0015, 0.8331, 0.0574], ["Ga", 0.0, 0.3341, 0.0566], ["N", 0.0, 0.5, 0.0709], ["N", 0.1667, 0.8333, 0.0709], ["N", 0.0, 0.0, 0.0709], ["N", 0.1667, 0.3333, 0.0709], ["N", 0.3333, 0.6667, 0.0709], ["N", 0.3333, 0.1667, 0.0709], ["N", 0.5, 0.5, 0.0709], ["N", 0.6667, 0.8333, 0.0709], ["N", 0.5, 0.0, 0.0709], ["N", 0.6667, 0.3333, 0.0709], ["N", 0.8333, 0.6667, 0.0709], ["N", 0.8333, 0.1667, 0.0709], ["Ga", 0.0, 0.5, 0.1138], ["Ga", 0.1667, 0.8333, 0.1138], ["Ga", 0.0, 0.0, 0.1138], ["Ga", 0.1667, 0.3333, 0.1138], ["Ga", 0.3333, 0.6667, 0.1138], ["Ga", 0.3333, 0.1667, 0.1138], ["Ga", 0.5, 0.5, 0.1138], ["Ga", 0.6667, 0.8333, 0.1138], ["Ga", 0.5, 0.0, 0.1138], ["Ga", 0.6667, 0.3333, 0.1138], ["Ga", 0.8333, 0.6667, 0.1138], ["Ga", 0.8333, 0.1667, 0.1138], ["N", 0.1667, 0.6667, 0.1278], ["N", 0.3333, 1.0, 0.1278], ["N", 0.1667, 0.1667, 0.1278], ["N", 0.3333, 0.5, 0.1278], ["N", 0.5, 0.8333, 0.1278], ["N", 0.5, 0.3333, 0.1278], ["N", 0.6667, 0.6667, 0.1278], ["N", 0.8333, 1.0, 0.1278], ["N", 0.6667, 0.1667, 0.1278], ["N", 0.8333, 0.5, 0.1278], ["N", 0.0, 0.8333, 0.1278], ["N", 1.0, 0.3333, 0.1278], ["Ga", 0.1667, 0.6667, 0.1707], ["Ga", 0.3333, 1.0, 0.1707], ["Ga", 0.1667, 0.1667, 0.1707], ["Ga", 0.3333, 0.5, 0.1707], ["Ga", 0.5, 0.8333, 0.1707], ["Ga", 0.5, 0.3333, 0.1707], ["Ga", 0.6667, 0.6667, 0.1707], ["Ga", 0.8333, 1.0, 0.1707], ["Ga", 0.6667, 0.1667, 0.1707], ["Ga", 0.8333, 0.5, 0.1707], ["Ga", 0.0, 0.8333, 0.1707], ["Ga", 1.0, 0.3333, 0.1707], ["N", 0.0, 0.5, 0.1847], ["N", 0.1667, 0.8333, 0.1847], ["N", 0.0, 0.0, 0.1847], ["N", 0.1667, 0.3333, 0.1847], ["N", 0.3333, 0.6667, 0.1847], ["N", 0.3333, 0.1667, 0.1847], ["N", 0.5, 0.5, 0.1847], ["N", 0.6667, 0.8333, 0.1847], ["N", 0.5, 0.0, 0.1847], ["N", 0.6667, 0.3333, 0.1847], ["N", 0.8333, 0.6667, 0.1847], ["N", 0.8333, 0.1667, 0.1847], ["Ga", 0.0, 0.5, 0.2276], ["Ga", 0.1667, 0.8333, 0.2276], ["Ga", 0.0, 0.0, 0.2276], ["Ga", 0.1667, 0.3333, 0.2276], ["Ga", 0.3333, 0.6667, 0.2276], ["Ga", 0.3333, 0.1667, 0.2276], ["Ga", 0.5, 0.5, 0.2276], ["Ga", 0.6667, 0.8333, 0.2276], ["Ga", 0.5, 0.0, 0.2276], ["Ga", 0.6667, 0.3333, 0.2276], ["Ga", 0.8333, 0.6667, 0.2276], ["Ga", 0.8333, 0.1667, 0.2276], ["N", 0.1667, 0.6667, 0.2416], ["N", 0.3333, 1.0, 0.2416], ["N", 0.1667, 0.1667, 0.2416], ["N", 0.3333, 0.5, 0.2416], ["N", 0.5, 0.8333, 0.2416], ["N", 0.5, 0.3333, 0.2416], ["N", 0.6667, 0.6667, 0.2416], ["N", 0.8333, 1.0, 0.2416], ["N", 0.6667, 0.1667, 0.2416], ["N", 0.8333, 0.5, 0.2416], ["N", 0.0, 0.8333, 0.2416], ["N", 1.0, 0.3333, 0.2416], ["H", 0.3333, 1.0, 0.2639], ["H", 0.1667, 0.1667, 0.2639], ["H", 0.3333, 0.5, 0.2639], ["H", 0.5, 0.8333, 0.2639], ["H", 0.6667, 0.6667, 0.2639], ["H", 0.6667, 0.1667, 0.2639], ["H", 0.8333, 0.5, 0.2639], ["H", 0.0, 0.8333, 0.2639], ["H", 1.0, 0.3333, 0.2639], ["O", 0.6978, 0.1239, 0.6994], ["Ti", 0.6363, 0.6947, 0.6869], ["O", 0.7556, 0.3679, 0.7097], ["O", 0.1654, 0.3375, 0.6562], ["O", 0.531, 0.8481, 0.9184], ["O", 0.5511, 0.5435, 0.863], ["O", 0.9209, 0.3502, 0.8489], ["Ti", 0.7048, 0.0162, 0.9365], ["O", 0.6305, 0.31, 0.6557], ["Ti", 0.3, 0.8108, 0.6695], ["O", 0.5472, 0.9802, 0.7454], ["O", 0.8465, 0.678, 0.9618], ["Ti", 0.9211, 0.9263, 0.8779], ["O", 0.8429, 0.703, 0.6536], ["O", 0.9839, 0.9622, 0.9626], ["O", 0.6257, 0.8599, 0.7056], ["O", 0.9085, 0.8122, 0.7489], ["Ti", 0.4846, 0.3384, 0.9457], ["O", 0.9578, 0.1345, 0.6956], ["Ti", 0.1967, 0.242, 0.7828], ["Ti", 0.5904, 0.7248, 0.7933], ["O", 0.4461, 0.6218, 0.6995], ["O", 0.7461, 0.7028, 0.8002], ["Dy", 0.0495, 0.1526, 0.9361], ["O", 0.6592, 0.6638, 0.9215], ["Ti", 0.3729, 0.1191, 0.8255], ["O", 0.5386, 0.0095, 0.9612], ["O", 0.5145, 0.4991, 0.6572], ["O", 0.4496, 0.9476, 0.6525], ["O", 0.2386, 0.8434, 0.9627], ["O", 0.1127, 0.3151, 0.9013], ["Ti", 0.5466, 0.384, 0.8694], ["O", 0.3005, 0.3163, 0.6989], ["O", 0.2145, 0.4231, 0.7744], ["O", 0.1334, 0.2954, 0.8221], ["O", 0.9072, 0.6025, 0.8353], ["O", 0.3395, 0.1982, 0.6536], ["O", 0.6681, 0.5846, 0.7082], ["O", 0.5162, 0.7004, 0.7575], ["O", 0.1006, 0.1215, 0.7539], ["Ti", 0.9003, 0.4878, 0.8643], ["Ti", 0.473, 0.8048, 0.7311], ["Ti", 0.5133, 0.6737, 0.9341], ["O", 0.9935, 0.5023, 0.9577], ["O", 0.9875, 0.5304, 0.753], ["O", 0.0084, 0.7291, 0.7013], ["Ti", 0.2981, 0.0969, 0.8929], ["O", 0.1783, 0.4957, 0.7167], ["Dy", 0.8549, 0.5973, 0.7309], ["O", 0.2431, 0.4871, 0.8571], ["O", 0.7358, 0.8657, 0.8693], ["O", 0.3429, 0.8175, 0.706], ["O", 0.9279, 0.437, 0.6549], ["O", 0.4803, 0.4957, 0.96], ["Ti", 0.7239, 0.0572, 0.7725], ["Ti", 0.2533, 0.8778, 0.7761], ["O", 0.1571, 0.3498, 0.9602], ["O", 0.6942, 0.0941, 0.904], ["Ti", 0.6195, 0.1823, 0.7276], ["Ti", 0.8779, 0.1791, 0.8357], ["O", 0.8724, 0.1678, 0.7969], ["Ti", 0.6272, 0.9426, 0.8748], ["O", 0.6966, 0.0736, 0.846], ["O", 0.797, 0.1454, 0.6528], ["O", 0.8464, 0.1511, 0.96], ["O", 0.915, 0.7903, 0.9057], ["O", 0.1217, 0.0581, 0.9001], ["O", 0.3362, 0.1915, 0.9609], ["Dy", 0.848, 0.5313, 0.9301], ["O", 0.0318, 0.018, 0.6513], ["Ti", 0.7675, 0.0047, 0.6823], ["O", 0.0817, 0.8107, 0.7924], ["Ti", 0.2325, 0.4945, 0.8136], ["O", 0.2387, 0.1383, 0.8091], ["O", 0.355, 0.2852, 0.7618], ["O", 0.9645, 0.8712, 0.8446], ["O", 0.3826, 0.579, 0.9055], ["O", 0.7025, 0.2198, 0.7615], ["O", 0.318, 0.2675, 0.867], ["Ti", 0.9447, 0.9652, 0.7324], ["O", 0.4625, 0.7912, 0.8625], ["O", 0.5351, 0.2852, 0.8373], ["O", 0.846, 0.8678, 0.6956], ["O", 0.8164, 0.0112, 0.7474], ["O", 0.6739, 0.8327, 0.9611], ["Ti", 0.1618, 0.2816, 0.8648], ["O", 0.3032, 0.0202, 0.8591], ["Ti", 0.9213, 0.7487, 0.8147], ["Ti", 0.7804, 0.3032, 0.6742], ["O", 0.3532, 0.987, 0.9135], ["O", 0.6541, 0.3621, 0.9586], ["O", 0.1477, 0.5796, 0.8017], ["O", 0.6829, 0.8507, 0.654], ["O", 0.2855, 0.7422, 0.7582], ["Ti", 0.2874, 0.1581, 0.7322], ["O", 0.8463, 0.9795, 0.9183], ["O", 0.4696, 0.2185, 0.7118], ["O", 0.4332, 0.6106, 0.8179], ["O", 0.1281, 0.0346, 0.7042], ["O", 0.976, 0.1163, 0.8606], ["Ti", 0.463, 0.3254, 0.6775], ["O", 0.6413, 0.9039, 0.7976], ["O", 0.4678, 0.2844, 0.9072], ["O", 0.0085, 0.5461, 0.8976], ["O", 0.733, 0.4392, 0.8842], ["O", 0.1536, 0.838, 0.6536], ["O", 0.2801, 0.0062, 0.7484], ["Dy", 0.1599, 0.5009, 0.9275], ["Ti", 0.1151, 0.1644, 0.6781], ["Ti", 0.2754, 0.4908, 0.6875], ["O", 0.3483, 0.6766, 0.9572], ["Ti", 0.9892, 0.8317, 0.6751], ["O", 0.3848, 0.9907, 0.8024], ["Ti", 0.4291, 0.6146, 0.8636], ["Ti", 0.8335, 0.8142, 0.9382], ["O", 0.2853, 0.64, 0.6559], ["Ti", 0.1498, 0.5504, 0.7579], ["Ti", 0.3845, 0.8847, 0.9396]]}, "structure_after_r2scan": {"lattice_angstrom": [[9.567, 5.524, 0.0], [-9.567, 5.524, 0.0], [0.0, 0.0, 45.653]], "sites_fractional": [["Ga", 0.9923, 0.4928, 0.6166], ["Ga", 0.1638, 0.8332, 0.613], ["Ga", 0.0022, 0.0008, 0.6119], ["Ga", 0.1665, 0.3332, 0.6152], ["Ga", 0.3299, 0.6607, 0.6148], ["Ga", 0.3322, 0.166, 0.6129], ["Ga", 0.5019, 0.4982, 0.6156], ["Ga", 0.6687, 0.8348, 0.6144], ["Ga", 0.4963, 0.9947, 0.6141], ["Ga", 0.6621, 0.3297, 0.6145], ["Ga", 0.8319, 0.6679, 0.6146], ["Ga", 0.8321, 0.1635, 0.6132], ["N", 0.1613, 0.6614, 0.6015], ["N", 0.3316, 0.9995, 0.5999], ["N", 0.1683, 0.1698, 0.5995], ["N", 0.3348, 0.4979, 0.6013], ["N", 0.4979, 0.8278, 0.6005], ["N", 0.4996, 0.333, 0.6], ["N", 0.6645, 0.6655, 0.6008], ["N", 0.8345, 0.9993, 0.5994], ["N", 0.6629, 0.1633, 0.6005], ["N", 0.8293, 0.4986, 0.6013], ["N", 0.9985, 0.832, 0.5992], ["N", 0.0001, 0.3322, 0.6007], ["Ga", 0.1655, 0.6653, 0.5583], ["Ga", 0.3333, 0.0002, 0.5574], ["Ga", 0.1672, 0.1679, 0.5573], ["Ga", 0.3339, 0.4997, 0.5582], ["Ga", 0.4998, 0.8323, 0.5579], ["Ga", 0.5004, 0.3339, 0.5576], ["Ga", 0.6662, 0.6664, 0.5581], ["Ga", 0.8333, 0.9998, 0.5572], ["Ga", 0.6658, 0.1663, 0.5578], ["Ga", 0.8331, 0.5, 0.5583], ["Ga", 0.9996, 0.8328, 0.5571], ["Ga", 0.0006, 0.3337, 0.558], ["N", 0.0, 0.5, 0.5437], ["N", 0.1667, 0.8333, 0.5437], ["N", 0.0, 0.0, 0.5437], ["N", 0.1667, 0.3333, 0.5437], ["N", 0.3333, 0.6667, 0.5437], ["N", 0.3333, 0.1667, 0.5437], ["N", 0.5, 0.5, 0.5437], ["N", 0.6667, 0.8333, 0.5437], ["N", 0.5, 0.0, 0.5437], ["N", 0.6667, 0.3333, 0.5437], ["N", 0.8333, 0.6667, 0.5437], ["N", 0.8333, 0.1667, 0.5437], ["Ga", 0.0, 0.5, 0.5008], ["Ga", 0.1667, 0.8333, 0.5008], ["Ga", 0.0, 0.0, 0.5008], ["Ga", 0.1667, 0.3333, 0.5008], ["Ga", 0.3333, 0.6667, 0.5008], ["Ga", 0.3333, 0.1667, 0.5008], ["Ga", 0.5, 0.5, 0.5008], ["Ga", 0.6667, 0.8333, 0.5008], ["Ga", 0.5, 0.0, 0.5008], ["Ga", 0.6667, 0.3333, 0.5008], ["Ga", 0.8333, 0.6667, 0.5008], ["Ga", 0.8333, 0.1667, 0.5008], ["N", 0.1667, 0.6667, 0.4868], ["N", 0.3333, 1.0, 0.4868], ["N", 0.1667, 0.1667, 0.4868], ["N", 0.3333, 0.5, 0.4868], ["N", 0.5, 0.8333, 0.4868], ["N", 0.5, 0.3333, 0.4868], ["N", 0.6667, 0.6667, 0.4868], ["N", 0.8333, 1.0, 0.4868], ["N", 0.6667, 0.1667, 0.4868], ["N", 0.8333, 0.5, 0.4868], ["N", 0.0, 0.8333, 0.4868], ["N", 1.0, 0.3333, 0.4868], ["Ga", 0.1667, 0.6667, 0.4439], ["Ga", 0.3333, 1.0, 0.4439], ["Ga", 0.1667, 0.1667, 0.4439], ["Ga", 0.3333, 0.5, 0.4439], ["Ga", 0.5, 0.8333, 0.4439], ["Ga", 0.5, 0.3333, 0.4439], ["Ga", 0.6667, 0.6667, 0.4439], ["Ga", 0.8333, 1.0, 0.4439], ["Ga", 0.6667, 0.1667, 0.4439], ["Ga", 0.8333, 0.5, 0.4439], ["Ga", 0.0, 0.8333, 0.4439], ["Ga", 1.0, 0.3333, 0.4439], ["N", 0.0, 0.5, 0.4299], ["N", 0.1667, 0.8333, 0.4299], ["N", 0.0, 0.0, 0.4299], ["N", 0.1667, 0.3333, 0.4299], ["N", 0.3333, 0.6667, 0.4299], ["N", 0.3333, 0.1667, 0.4299], ["N", 0.5, 0.5, 0.4299], ["N", 0.6667, 0.8333, 0.4299], ["N", 0.5, 0.0, 0.4299], ["N", 0.6667, 0.3333, 0.4299], ["N", 0.8333, 0.6667, 0.4299], ["N", 0.8333, 0.1667, 0.4299], ["Ga", 0.0, 0.5, 0.387], ["Ga", 0.1667, 0.8333, 0.387], ["Ga", 0.0, 0.0, 0.387], ["Ga", 0.1667, 0.3333, 0.387], ["Ga", 0.3333, 0.6667, 0.387], ["Ga", 0.3333, 0.1667, 0.387], ["Ga", 0.5, 0.5, 0.387], ["Ga", 0.6667, 0.8333, 0.387], ["Ga", 0.5, 0.0, 0.387], ["Ga", 0.6667, 0.3333, 0.387], ["Ga", 0.8333, 0.6667, 0.387], ["Ga", 0.8333, 0.1667, 0.387], ["N", 0.1667, 0.6667, 0.373], ["N", 0.3333, 1.0, 0.373], ["N", 0.1667, 0.1667, 0.373], ["N", 0.3333, 0.5, 0.373], ["N", 0.5, 0.8333, 0.373], ["N", 0.5, 0.3333, 0.373], ["N", 0.6667, 0.6667, 0.373], ["N", 0.8333, 1.0, 0.373], ["N", 0.6667, 0.1667, 0.373], ["N", 0.8333, 0.5, 0.373], ["N", 0.0, 0.8333, 0.373], ["N", 1.0, 0.3333, 0.373], ["H", 0.3333, 1.0, 0.3507], ["H", 0.1667, 0.1667, 0.3507], ["H", 0.3333, 0.5, 0.3507], ["H", 0.5, 0.8333, 0.3507], ["H", 0.6667, 0.6667, 0.3507], ["H", 0.6667, 0.1667, 0.3507], ["H", 0.8333, 0.5, 0.3507], ["H", 0.0, 0.8333, 0.3507], ["H", 1.0, 0.3333, 0.3507], ["Ga", 0.001, 0.5006, 0.9981], ["Ga", 0.1733, 0.8337, 0.9999], ["Ga", 0.9988, 0.9945, 0.0014], ["Ga", 0.1674, 0.3381, 0.9995], ["Ga", 0.3336, 0.6688, 0.9986], ["Ga", 0.3316, 0.1674, 0.0017], ["Ga", 0.4991, 0.5035, 0.0012], ["Ga", 0.6683, 0.8354, 0.0015], ["Ga", 0.5053, 0.0045, 0.0016], ["Ga", 0.6691, 0.3385, 0.9999], ["Ga", 0.8373, 0.6691, 0.0017], ["Ga", 0.8383, 0.1685, 0.9999], ["N", 0.1674, 0.6646, 0.0138], ["N", 0.3377, 0.004, 0.0144], ["N", 0.1646, 0.1678, 0.0137], ["N", 0.3336, 0.5035, 0.0142], ["N", 0.5, 0.8341, 0.0143], ["N", 0.5013, 0.3363, 0.0142], ["N", 0.6682, 0.6677, 0.0145], ["N", 0.8345, 0.0007, 0.015], ["N", 0.672, 0.173, 0.0135], ["N", 0.8355, 0.501, 0.0139], ["N", 0.0071, 0.8328, 0.0148], ["N", 0.0003, 0.3357, 0.014], ["Ga", 0.1666, 0.6657, 0.0563], ["Ga", 0.3336, 0.0002, 0.0571], ["Ga", 0.1661, 0.1673, 0.0567], ["Ga", 0.3328, 0.5007, 0.0567], ["Ga", 0.4993, 0.8326, 0.0569], ["Ga", 0.5006, 0.334, 0.057], ["Ga", 0.6668, 0.6668, 0.0571], ["Ga", 0.8335, 0.0004, 0.0572], ["Ga", 0.668, 0.168, 0.0566], ["Ga", 0.8342, 0.4999, 0.0566], ["Ga", 0.0015, 0.8333, 0.0572], ["Ga", 0.0, 0.3341, 0.0565], ["N", 0.0, 0.5, 0.0709], ["N", 0.1667, 0.8333, 0.0709], ["N", 0.0, 0.0, 0.0709], ["N", 0.1667, 0.3333, 0.0709], ["N", 0.3333, 0.6667, 0.0709], ["N", 0.3333, 0.1667, 0.0709], ["N", 0.5, 0.5, 0.0709], ["N", 0.6667, 0.8333, 0.0709], ["N", 0.5, 0.0, 0.0709], ["N", 0.6667, 0.3333, 0.0709], ["N", 0.8333, 0.6667, 0.0709], ["N", 0.8333, 0.1667, 0.0709], ["Ga", 0.0, 0.5, 0.1138], ["Ga", 0.1667, 0.8333, 0.1138], ["Ga", 0.0, 0.0, 0.1138], ["Ga", 0.1667, 0.3333, 0.1138], ["Ga", 0.3333, 0.6667, 0.1138], ["Ga", 0.3333, 0.1667, 0.1138], ["Ga", 0.5, 0.5, 0.1138], ["Ga", 0.6667, 0.8333, 0.1138], ["Ga", 0.5, 0.0, 0.1138], ["Ga", 0.6667, 0.3333, 0.1138], ["Ga", 0.8333, 0.6667, 0.1138], ["Ga", 0.8333, 0.1667, 0.1138], ["N", 0.1667, 0.6667, 0.1278], ["N", 0.3333, 1.0, 0.1278], ["N", 0.1667, 0.1667, 0.1278], ["N", 0.3333, 0.5, 0.1278], ["N", 0.5, 0.8333, 0.1278], ["N", 0.5, 0.3333, 0.1278], ["N", 0.6667, 0.6667, 0.1278], ["N", 0.8333, 1.0, 0.1278], ["N", 0.6667, 0.1667, 0.1278], ["N", 0.8333, 0.5, 0.1278], ["N", 0.0, 0.8333, 0.1278], ["N", 1.0, 0.3333, 0.1278], ["Ga", 0.1667, 0.6667, 0.1707], ["Ga", 0.3333, 1.0, 0.1707], ["Ga", 0.1667, 0.1667, 0.1707], ["Ga", 0.3333, 0.5, 0.1707], ["Ga", 0.5, 0.8333, 0.1707], ["Ga", 0.5, 0.3333, 0.1707], ["Ga", 0.6667, 0.6667, 0.1707], ["Ga", 0.8333, 1.0, 0.1707], ["Ga", 0.6667, 0.1667, 0.1707], ["Ga", 0.8333, 0.5, 0.1707], ["Ga", 0.0, 0.8333, 0.1707], ["Ga", 1.0, 0.3333, 0.1707], ["N", 0.0, 0.5, 0.1847], ["N", 0.1667, 0.8333, 0.1847], ["N", 0.0, 0.0, 0.1847], ["N", 0.1667, 0.3333, 0.1847], ["N", 0.3333, 0.6667, 0.1847], ["N", 0.3333, 0.1667, 0.1847], ["N", 0.5, 0.5, 0.1847], ["N", 0.6667, 0.8333, 0.1847], ["N", 0.5, 0.0, 0.1847], ["N", 0.6667, 0.3333, 0.1847], ["N", 0.8333, 0.6667, 0.1847], ["N", 0.8333, 0.1667, 0.1847], ["Ga", 0.0, 0.5, 0.2276], ["Ga", 0.1667, 0.8333, 0.2276], ["Ga", 0.0, 0.0, 0.2276], ["Ga", 0.1667, 0.3333, 0.2276], ["Ga", 0.3333, 0.6667, 0.2276], ["Ga", 0.3333, 0.1667, 0.2276], ["Ga", 0.5, 0.5, 0.2276], ["Ga", 0.6667, 0.8333, 0.2276], ["Ga", 0.5, 0.0, 0.2276], ["Ga", 0.6667, 0.3333, 0.2276], ["Ga", 0.8333, 0.6667, 0.2276], ["Ga", 0.8333, 0.1667, 0.2276], ["N", 0.1667, 0.6667, 0.2416], ["N", 0.3333, 1.0, 0.2416], ["N", 0.1667, 0.1667, 0.2416], ["N", 0.3333, 0.5, 0.2416], ["N", 0.5, 0.8333, 0.2416], ["N", 0.5, 0.3333, 0.2416], ["N", 0.6667, 0.6667, 0.2416], ["N", 0.8333, 1.0, 0.2416], ["N", 0.6667, 0.1667, 0.2416], ["N", 0.8333, 0.5, 0.2416], ["N", 0.0, 0.8333, 0.2416], ["N", 1.0, 0.3333, 0.2416], ["H", 0.3333, 1.0, 0.2639], ["H", 0.1667, 0.1667, 0.2639], ["H", 0.3333, 0.5, 0.2639], ["H", 0.5, 0.8333, 0.2639], ["H", 0.6667, 0.6667, 0.2639], ["H", 0.6667, 0.1667, 0.2639], ["H", 0.8333, 0.5, 0.2639], ["H", 0.0, 0.8333, 0.2639], ["H", 1.0, 0.3333, 0.2639], ["O", 0.7096, 0.1213, 0.6995], ["Ti", 0.6557, 0.6975, 0.6869], ["O", 0.7635, 0.3639, 0.7101], ["O", 0.177, 0.3339, 0.6559], ["O", 0.5252, 0.845, 0.918], ["O", 0.5523, 0.5364, 0.8635], ["O", 0.9186, 0.3405, 0.8509], ["Ti", 0.6992, 0.0141, 0.9367], ["O", 0.6371, 0.3051, 0.6557], ["Ti", 0.3077, 0.8058, 0.6698], ["O", 0.5606, 0.9754, 0.7458], ["O", 0.8446, 0.6794, 0.9616], ["Ti", 0.9175, 0.925, 0.8773], ["O", 0.8439, 0.7021, 0.6541], ["O", 0.9817, 0.9646, 0.9619], ["O", 0.6427, 0.8596, 0.7063], ["O", 0.9228, 0.8113, 0.749], ["Ti", 0.4873, 0.3385, 0.9456], ["O", 0.9707, 0.1334, 0.6957], ["Ti", 0.2215, 0.2402, 0.7822], ["Ti", 0.6026, 0.7208, 0.7935], ["O", 0.4636, 0.6217, 0.6986], ["O", 0.758, 0.6965, 0.7999], ["Dy", 0.0412, 0.1524, 0.9349], ["O", 0.6565, 0.6641, 0.9211], ["Ti", 0.385, 0.1036, 0.826], ["O", 0.5346, 0.0073, 0.9611], ["O", 0.518, 0.4886, 0.6567], ["O", 0.4541, 0.9456, 0.6525], ["O", 0.2323, 0.8411, 0.962], ["O", 0.1115, 0.3164, 0.9005], ["Ti", 0.5514, 0.3786, 0.8704], ["O", 0.3119, 0.3108, 0.6987], ["O", 0.2354, 0.4196, 0.773], ["O", 0.1594, 0.2907, 0.8207], ["O", 0.9157, 0.5998, 0.8362], ["O", 0.3431, 0.1889, 0.6535], ["O", 0.6851, 0.5853, 0.7079], ["O", 0.5314, 0.696, 0.7575], ["O", 0.1179, 0.1179, 0.7542], ["Ti", 0.9036, 0.4836, 0.8654], ["Ti", 0.4866, 0.8003, 0.7311], ["Ti", 0.51, 0.6707, 0.9344], ["O", 0.9953, 0.5034, 0.9578], ["O", 0.0007, 0.5229, 0.7507], ["O", 0.0132, 0.7209, 0.7012], ["Ti", 0.2925, 0.0954, 0.892], ["O", 0.1959, 0.4914, 0.716], ["Dy", 0.8644, 0.5932, 0.7321], ["O", 0.2453, 0.483, 0.8559], ["O", 0.732, 0.8693, 0.8681], ["O", 0.3575, 0.8137, 0.7059], ["O", 0.9336, 0.4371, 0.6549], ["O", 0.4812, 0.4955, 0.96], ["Ti", 0.7333, 0.0534, 0.7731], ["Ti", 0.2635, 0.8673, 0.7767], ["O", 0.1556, 0.3467, 0.9598], ["O", 0.6874, 0.0908, 0.9043], ["Ti", 0.6317, 0.1796, 0.7278], ["Ti", 0.854, 0.163, 0.8385], ["O", 0.8698, 0.1659, 0.8], ["Ti", 0.6141, 0.9342, 0.8756], ["O", 0.6697, 0.0672, 0.847], ["O", 0.8082, 0.1472, 0.6528], ["O", 0.8435, 0.15, 0.9596], ["O", 0.9101, 0.7893, 0.9052], ["O", 0.1152, 0.0547, 0.8995], ["O", 0.3427, 0.1916, 0.9612], ["Dy", 0.852, 0.5346, 0.9303], ["O", 0.0399, 0.0152, 0.6514], ["Ti", 0.7802, 0.0049, 0.6826], ["O", 0.0915, 0.8024, 0.7931], ["Ti", 0.2462, 0.487, 0.812], ["O", 0.2616, 0.1308, 0.8077], ["O", 0.3761, 0.2793, 0.7605], ["O", 0.9654, 0.8701, 0.8445], ["O", 0.3814, 0.5735, 0.9056], ["O", 0.7117, 0.2158, 0.762], ["O", 0.3157, 0.2633, 0.8681], ["Ti", 0.9595, 0.9656, 0.7329], ["O", 0.4536, 0.7808, 0.8627], ["O", 0.5377, 0.273, 0.8394], ["O", 0.8593, 0.8687, 0.6959], ["O", 0.8346, 0.0146, 0.7489], ["O", 0.6705, 0.8318, 0.9609], ["Ti", 0.1614, 0.2789, 0.8639], ["O", 0.2948, 0.0107, 0.8592], ["Ti", 0.9313, 0.7457, 0.8153], ["Ti", 0.7887, 0.3007, 0.6742], ["O", 0.3537, 0.9902, 0.9135], ["O", 0.6579, 0.366, 0.9587], ["O", 0.1513, 0.5627, 0.8], ["O", 0.6942, 0.8526, 0.6541], ["O", 0.2975, 0.7347, 0.7581], ["Ti", 0.3007, 0.1471, 0.7318], ["O", 0.8395, 0.9767, 0.9177], ["O", 0.4777, 0.2083, 0.7109], ["O", 0.4444, 0.6093, 0.8178], ["O", 0.1383, 0.0292, 0.7042], ["O", 0.9735, 0.1153, 0.8599], ["Ti", 0.4707, 0.3175, 0.6766], ["O", 0.6542, 0.8996, 0.7984], ["O", 0.4695, 0.2818, 0.9073], ["O", 0.0128, 0.5465, 0.8979], ["O", 0.738, 0.4389, 0.8853], ["O", 0.1581, 0.8315, 0.6538], ["O", 0.2931, 0.9968, 0.7487], ["Dy", 0.1609, 0.5004, 0.9277], ["Ti", 0.1278, 0.1622, 0.678], ["Ti", 0.2937, 0.4878, 0.6869], ["O", 0.3465, 0.6739, 0.9574], ["Ti", 0.9968, 0.8272, 0.6754], ["O", 0.3966, 0.9729, 0.8033], ["Ti", 0.429, 0.6071, 0.8639], ["Ti", 0.8307, 0.8146, 0.938], ["O", 0.2969, 0.6385, 0.6557], ["Ti", 0.1622, 0.5424, 0.7569], ["Ti", 0.3796, 0.885, 0.9392]]}, "definitions": "The barrier for holes is the channel's valence edge less the insulator's, and that for electrons is the insulator's conduction edge less the channel's. By our own rule, the glass's valence edge passes over one filled level for every 20 anions, which in oxides usually puts it 0.2 to 0.7 eV under the highest, and with nitrogen can put it further. Its conduction edge passes over up to as many empty levels that are spread over fewer than ten atoms.", "run_times": ["r²SCAN and HSE06 on the channel's crystal in our DFT code (4 atoms): 11 s on 16 vCPUs (Intel Xeon).", "melt, quench and vibrations of the glass with PET-MAD, 6 runs (106 atoms): 1,213 to 2,264 s each on 4 vCPUs (AMD EPYC, Intel Xeon).", "r²SCAN relaxation of the glass in our DFT code, 6 runs (106 atoms): 212 to 437 s each on 16 vCPUs (AMD EPYC, Intel Xeon).", "levels of the glass in our DFT code, once with HSE06 and twice with dielectric-dependent PBE0, 6 runs (106 atoms): 451 to 888 s each on 16 vCPUs (AMD EPYC, Intel Xeon).", "melt and quench of the insulator on the channel with PET-MAD, 10 runs (286 atoms): 1,099 to 1,858 s each on 16 vCPUs (AMD EPYC).", "r²SCAN relaxation of the stack in our DFT code, 10 runs (376 atoms): 395 to 1,068 s each on 16 vCPUs (AMD EPYC, Intel Xeon)."]}